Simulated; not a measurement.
{"formula": "TaCoZn2", "space_group": "P4mm", "property": "relaxed structure and formation energy", "method": {"name": "r²SCAN", "program": "dft", "known_error": "On magnetic metals in our tests, it missed measured formation enthalpies by 0.08 eV per atom and volumes by 2% on average. Its competing phases and elements may have used any of our builds. Put on one zero, their energies agreed within 0.13 meV per atom in nine of ten, but about one magnetic run in fifty ended in another state."}, "notes": ["A learned potential took the relaxation's first steps, and DFT finished it. No distortion of lower symmetry was looked for, except any that an order of spins or orbitals brings, so the crystal may be unstable against one.", "The values with spin–orbit coupling rest on a further run, with no atom moved and the spins started along c. All the others leave it out.", "The hull is built from a list of measured and predicted phases of these elements, in the same method. Most of those were relaxed by a learned potential and then loosely by DFT, which in a few left the potential's cell as it was.", "In our tests the cohesive energies of 22 transition metals missed by 0.4 eV per atom on average, and a compound carries its elements' errors in proportion.", "The states at the Fermi level are averaged over about 0.1 eV.", "A label such as Zn1 counts that element's sites, in the structure's order.", "The formation energy is relative to bcc Ta, ferromagnetic fcc Co (lower in r²SCAN than its usual form) and hcp Zn.", "Our list of phases has no other structure of this formula, so none was compared.", "r²SCAN puts the magnetic metals Cr, Fe and Co too low in energy beside many of their compounds, so one that has been made can seem unstable, most of all where that element is among its competing phases. In our tests, the formation energies of CoSb, Co₂P, Zr₂Co, HfCo₂, FeGe, FeSi and Cr₃Si lay about 0.1 to 0.2 eV per atom above measured ones, but those of Pt's alloys with Cr or Fe (CrPt₃, FePt, FePt₃ and Fe₃Pt) lay about as far below.", "r²SCAN can give a metal moments that are too large, or that the real one lacks, and can choose the wrong order."], "structure": {"cell": {"a": 2.861, "c": 6.867}, "sites": [["Ta", "1a", 0, 0, 0], ["Co", "1b", 0.5, 0.5, 0.2449], ["Zn", "1a", 0, 0, 0.4591], ["Zn", "1b", 0.5, 0.5, 0.7076]], "relaxed_in": "r²SCAN", "before_relaxation": {"source": "a calculated one from the Alexandria database", "space_group": "P4mm", "cell": {"a": 2.953, "c": 6.549}, "sites": [["Ta", "1a", 0, 0, 0], ["Co", "1b", 0.5, 0.5, 0.2245], ["Zn", "1a", 0, 0, 0.4533], ["Zn", "1b", 0.5, 0.5, 0.7036]]}}, "values": {"formation_energy_eV_per_atom": -0.063, "energy_above_hull_meV_per_atom": 110, "cohesive_energy_eV_per_atom": 3.97, "band_gap_eV": 0.0, "states_at_fermi_level_per_eV_per_atom": 0.48, "unenhanced_sommerfeld_coefficient_mJ_per_K2_per_mol_of_atoms": 1.13, "density_g_per_cm3": 10.95, "volume_Å3_per_atom": 14.05, "magnetic_order": "antiferromagnetic", "kind_of_order_is_decided_in_this_method": true, "net_moment_μB_per_formula_unit": 0.0, "formation_energy_with_spin_orbit_eV_per_atom": -0.064, "band_gap_with_spin_orbit_eV": 0.0, "states_at_fermi_level_with_spin_orbit_per_eV_per_atom": 0.48, "dimensions_of_bonding": 3, "is_polar": true, "nearest_neighbours_Å": {"Co–Zn": 2.5, "Ta–Co": 2.63, "Zn–Zn": 2.65}, "neighbours": {"Ta": "4 Co at 2.63 Å, 5 Zn (4 at 2.85 and 1 at 3.15 Å) and 4 Ta at 2.86 Å", "Co": "4 Zn at 2.50 Å, 4 Ta at 2.63 Å and 4 Co at 2.86 Å", "Zn1": "4 Co at 2.50 Å, 8 Zn (4 at 2.65 and 4 at 2.86 Å) and 1 Ta at 3.15 Å", "Zn2": "8 Zn (4 at 2.65 and 4 at 2.86 Å) and 4 Ta at 2.85 Å"}, "lowest_mixture_of_other_formulas": [{"formula": "TaCo2Zn", "space_group": "Fm-3m", "share_of_atoms": 0.458, "formation_energy_eV_per_atom": -0.216, "structure_is_from": "the Materials Project"}, {"formula": "TaZn2", "space_group": "P6_3/mmc", "share_of_atoms": 0.406, "formation_energy_eV_per_atom": -0.16, "structure_is_from": "the Materials Project"}, {"formula": "Co2Zn11", "space_group": "I-43m", "share_of_atoms": 0.135, "formation_energy_eV_per_atom": -0.065, "structure_is_from": "the Materials Project"}], "energy_above_that_mixture_meV_per_atom": 110}, "run_times": {"relaxation_and_ground_state": ["The learned potential PET-OMat, first guess at the structure, which DFT may not use (4 atoms): 8 s on 4 vCPUs (AMD EPYC).", "r²SCAN single point, 9 runs: from 5 s (4 atoms, 192 k-points, spin-polarised) to 19 s (16 atoms, 144 k-points, spin-polarised, light settings) on 4 vCPUs (AMD EPYC), summing to 93 s.", "r²SCAN single point, 5 runs (spin-polarised): from 11 s (16 atoms, 144 k-points, light settings) to 36 s (8 atoms, 1,944 k-points) on 16 vCPUs, summing to 88 s.", "r²SCAN relaxation (4 atoms, 648 k-points, spin-polarised, 9 steps): 27 s on 4 vCPUs (AMD EPYC).", "r²SCAN relaxation, 5 runs (spin-polarised): from 12 s (8 atoms, 384 k-points, 7 steps) to 43 s (8 atoms, 1,944 k-points, 4 steps) on 16 vCPUs (AMD EPYC), summing to 1.9 min.", "r²SCAN single point with band energies (8 atoms, 1,944 k-points, bands at 193 k-points, spin-polarised): 29 s on 16 vCPUs (AMD EPYC).", "r²SCAN single point with density of states (8 atoms, 245 k-points, 1,960-point k-mesh for the density of states, spin-polarised): 12 s on 16 vCPUs (AMD EPYC).", "r²SCAN+SOC single point with density of states (8 atoms, 245 k-points, 1,960-point k-mesh for the density of states): 25 s on 16 vCPUs (AMD EPYC).", "Together these used 81 vCPU-minutes."]}}